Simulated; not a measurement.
{"formula": "SrAgCrTe3", "space_group": "P2_1/m", "property": "refractive index and optical absorption", "method": {"name": "r²SCAN+rVV10 by independent particles, moved to HSE06's gap, without excitons, local fields, phonons or spin–orbit coupling", "program": "dft", "known_error": "In our test on PbTe, whose gap spin–orbit coupling nearly closes, this method falsely made it a solar cell of 28% efficiency."}, "notes": ["Spin–orbit coupling, which is left out, may change the gap and this spectrum.", "HSE06 can open a false gap in a magnetic chalcogenide, pnictide or intermetallic compound of V, Cr, Fe, Co or Ni that is really a metal, or make a real gap far too wide: in one of our tests three times the measured one.", "The onsets share the error of HSE06's gap. In our tests on 44 magnetic insulators of 3d metals, HSE06 missed the measured gap, mostly an edge of absorption, by 0.7 eV on average, and was usually too wide.", "The remaining notes are on the crystal's structure and ground state.", "The ground state's band edges weren't searched for again with spin–orbit coupling, so its gap with that may be too wide. The ground state's two gaps alone don't show whether spin–orbit coupling has inverted the bands.", "r²SCAN+rVV10 can choose the wrong magnetic order, or give one to a crystal that really has none."], "caution": "Some of these results are doubtful; see the notes after them.", "values": {"refractive_index_at_long_wavelengths": 3.43, "electronic_permittivity": 11.8, "refractive_index_at_589_nm": 3.33, "refractive_index_at_589_nm_by_polarisation": {"at 17° from c": 3.12, "along b": 3.21, "at 32° from a": 3.65}, "birefringence_at_long_wavelengths": 0.245, "birefringence_at_589_nm": 0.529, "abbe_number": null, "onset_of_direct_absorption_at_1_per_μm_eV": 0.87, "onset_above_band_gap_eV": 0.4, "onset_of_direct_absorption_at_10_per_μm_eV": 1.46, "direct_absorption_at_589_nm_per_μm": 21, "efficiency_of_an_ideal_solar_cell_0.5_μm_thick_by_direct_absorption_percent": 11.2}, "structure": {"cell": {"a": 8.155, "b": 4.256, "c": 9.749, "beta": 105}, "sites": [["Ag", "2e", 0.0765, 0.25, 0.0884], ["Sr", "2e", 0.2099, 0.25, 0.7708], ["Cr", "2e", 0.672, 0.25, 0.6532], ["Te", "2e", 0.1108, 0.25, 0.3801], ["Te", "2e", 0.5544, 0.25, 0.3642], ["Te", "2e", 0.7111, 0.25, 0.9537]], "relaxed_in": "r²SCAN+rVV10", "starting_structure": "a calculated one from the Open Quantum Materials Database"}, "ground_state": {"method": "r²SCAN+rVV10", "program": "dft", "energy_above_hull_meV_per_atom": 54, "magnetic_order": "antiferromagnetic"}, "notes_on_the_results": {"notes": ["Spin–orbit coupling takes much of r²SCAN+rVV10's gap, so this spectrum, which lacks it, may be far from the real one.", "Every transition is moved up by 0.30 eV, which makes the least direct gap 0.48 eV, as in HSE06. That is also its band gap.", "The transition across r²SCAN+rVV10's least direct gap is forbidden or nearly so: its Kane energy 2|p|²/m is under 0.01 eV. The first transition at that point whose mean Kane energy is 1 eV or more lies 1.00 eV higher.", "Direct absorption that is under 1 per μm, but can still matter in a thick piece, begins at the least direct gap of 0.48 eV.", "Some polarisation reaches 1 per μm at 0.69 eV, and at 1.12 eV all of them do, a spread of 0.43 eV. The first polarisation lies along b and the last at 13° from a, 90° apart.", "Up to 7 eV, the mean ε₂, smoothed by 0.1 eV, has peaks of 8.7 at 1.7 eV and 9.9 at 5.0 eV.", "Light of 589 nm lies above the direct gap, so the index there is the real part of a complex one, which we haven't tested and which can change fast with the wavelength. The mean index rises by 0.1372 from 656 to 486 nm, for an Abbe number of 17.0, which doesn't count, since the crystal absorbs at or near those wavelengths.", "Sunlight (AM1.5G) offers 66.8 mA/cm² above the band gap of 0.48 eV, of which a film 500 nm thick on a mirror, with no reflection at its front, absorbs 55.6. With only the radiative loss of a perfect absorber with that gap, a film's efficiency would be 11.2%. That is as uncertain as the absorption near the edge.", "The shift exceeds the gap that it corrects, so the strength of the absorption near the edge is uncertain. Where that absorption is strong, the index is uncertain too, even at long wavelengths. In a magnet one shift for all transitions is crude, and those within an ion's own shell, which colour many such crystals, are missing. If p, d or f levels of Te form a band edge, spin–orbit coupling mixes them, which can brighten a weak or forbidden transition, though not one that parity forbids, and can shrink the spread between polarisations.", "The remaining notes are on the crystal's structure and ground state.", "Calculated moments can open a gap as narrow as this crystal's in one that is really a metal, as r²SCAN's do in TaSe₂, though a real gap may also be wider."]}, "run_times": {"this_property": ["HSE06 single point with band energies, 3 runs (24 atoms, 15 k-points, bands at 7 k-points, spin-polarised): 64 to 76 s each on 32 vCPUs (AMD EPYC), summing to 3.6 min.", "PBEsol+U single point, 6 runs (24 atoms, 6 k-points, spin-polarised): 17 to 37 s each on 4 vCPUs (AMD EPYC), summing to 2.9 min.", "PBEsol+U search for the lowest filling of the orbitals (24 atoms, 6 k-points, spin-polarised, light settings): 33 s on 4 vCPUs (AMD EPYC).", "r²SCAN+rVV10 single point with independent-particle optics (24 atoms, 144 k-points, 339 bands, k·p interpolation between the k-points, spin-polarised): 7.1 min on 16 vCPUs (AMD EPYC).", "r²SCAN+rVV10 single point with independent-particle optics (24 atoms, 144 k-points, 1 k-point for the optics, 71 empty bands, spin-polarised): 4.0 min on 16 vCPUs (AMD EPYC).", "Together these used 5.1 vCPU-hours."]}}